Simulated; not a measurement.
{"formula": "C10H20CaN2O8S2", "space_group": "P-1", "property": "surface energy and band edges", "of": {"face": "(0 1 1)", "termination": "O, with 2 H at 0.32 Å beneath it as cut"}, "method": {"name": "r²SCAN+rVV10 on a slab, with HSE06 for the band edges that are marked so", "program": "dft", "known_error": "In our tests on ten faces, ionisation energies were on average 0.4 eV off in HSE06 and 0.8 in r²SCAN, and up to 1.1 and 1.7 too low (MgO), and seven faces' affinities 0.3 and 0.4 eV off on average, and up to 0.9 and 1.2; the surface energy is untested."}, "notes": ["The band edges are the crystal's own, and leave out the face's states in the gap.", "Layers, chains or molecules can stay where the learned potential left them, with forces under the limit, so the outer atoms' moves are unsure.", "The cut breaks only hydrogen bonds, 3.6 H···O (1.94 Å) per nm², for the two new faces together.", "The slab is bare and stoichiometric. A learned potential (PET-OMat) chose its cut and starting positions, from which r²SCAN+rVV10 relaxed it, with its middle held. A reconstruction may have been missed.", "The remaining notes are on the crystal's structure and ground state.", "The gap in r²SCAN+rVV10 is typically 20 to 30% too narrow, by our tests."], "values": {"surface_energy_J_per_m2": 0.25, "cleavage_energy_meV_per_A2": 31.3, "ionisation_energy_eV": 7.03, "electron_affinity_eV": 1.44, "ionisation_energy_hse06_eV": 7.71, "electron_affinity_hse06_eV": 0.97, "gap_at_face_eV": 5.07, "filled_surface_states_above_valence_top_eV": 0.29, "empty_surface_states_below_conduction_bottom_eV": 0.23, "tensile_surface_stress_averaged_over_directions_N_per_m": 0.2, "outer_atoms_move_out_from_slab_middle_A": {"O": 0.01}}, "structure": {"cell": {"a": 5.472, "b": 7.818, "c": 9.572, "alpha": 72.01, "beta": 84.53, "gamma": 91.06}, "sites": [["Ca", "1a", 0, 0, 0], ["C", "2i", 0.058, 0.5716, 0.1871], ["C", "2i", 0.2073, 0.598, 0.5902], ["C", "2i", 0.2098, 0.7804, 0.4721], ["C", "2i", 0.2825, 0.5694, 0.0859], ["C", "2i", 0.4556, 0.82, 0.3773], ["O", "2i", 0.0767, 0.2974, 0.8369], ["O", "2i", 0.2623, 0.9321, 0.8172], ["O", "2i", 0.3211, 0.0241, 0.1279], ["O", "2i", 0.3928, 0.1645, 0.3152], ["N", "2i", 0.0099, 0.4254, 0.3046], ["H", "2i", 0.0593, 0.7848, 0.4036], ["H", "2i", 0.1196, 0.3196, 0.3125], ["H", "2i", 0.1824, 0.8841, 0.5262], ["H", "2i", 0.2086, 0.4888, 0.5409], ["H", "2i", 0.2309, 0.5944, 0.9742], ["H", "2i", 0.3715, 0.5898, 0.6484], ["H", "2i", 0.371, 0.4422, 0.1211], ["H", "2i", 0.4122, 0.6797, 0.0812], ["H", "2i", 0.3961, 0.1782, 0.5545], ["H", "2i", 0.4954, 0.7239, 0.3171], ["S", "2i", 0.4772, 0.0355, 0.2413]], "relaxed_in": "r²SCAN+rVV10", "starting_structure": "a measured one from the Crystallography Open Database", "slab": {"atoms": 129, "thickness_A": 20.7, "surface_cell": {"a": 5.47, "b": 10.32, "gamma": 95.9}}}, "ground_state": {"method": "r²SCAN+rVV10", "program": "dft", "energy_above_hull_meV_per_atom": 114, "magnetic_order": "none"}, "notes_on_the_results": {"notes": ["The remaining notes are on the crystal's structure and ground state.", "Its volume ends 5% smaller than in the measured structure from which it began. The calculation leaves out thermal and zero-point expansion."]}, "run_times": {"this_property": ["The learned potential PET-OMat, first guess at the structure, which DFT may not use (43 atoms): 18 s on 4 vCPUs (AMD EPYC).", "The learned potential PET-OMat, screening and relaxations of candidate slabs, 5 runs: from 7 s (at most 128 atoms) to 11 min (at most 200 atoms, 10 faces) on 16 vCPUs, summing to 26 min.", "r²SCAN+rVV10 relaxation in a fixed cell, 6 runs (cell with vacuum): from 65 s (86 atoms, 6 k-points, 12 steps) to 4.5 min (129 atoms, 4 k-points, 21 steps) on 16 vCPUs, summing to 14 min.", "r²SCAN+rVV10 single point, 12 runs: from 11 s (43 atoms, 32 k-points) to 98 s (215 atoms, 6 k-points, cell with vacuum) on 16 vCPUs (Intel Xeon), summing to 7.5 min.", "r²SCAN+rVV10 single point with band energies, 5 runs: from 7 s (43 atoms, 24 k-points, bands at 1 k-point) to 7.4 min (215 atoms, 6 k-points, bands at 14 k-points, cell with vacuum) on 16 vCPUs, summing to 9.6 min.", "HSE06 single point with band energies (43 atoms, 18 k-points, bands at 6 k-points): 44 s on 16 vCPUs (AMD EPYC).", "HSE06 single point, 3 runs (cell with vacuum): from 2.9 min to 4.3 min (both of those: 129 atoms, 4 k-points) on 16 vCPUs (Intel Xeon), summing to 10 min.", "Together these used 18 vCPU-hours.", "These runs were for 3 cuts of its faces together."]}}